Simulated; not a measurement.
{"film": "amorphous Ga₂O₃", "defect": "one H in an oxygen vacancy", "method": "Plane-wave PAW DFT in VASP 6.6.1, with the potentials In_d, Ga_d_GW, Zn, O and H, at 450 eV, in a periodic amorphous cell of about 72 metal atoms, made self-consistent at the one k-point (¼, ¼, ¼). Each run begins with a rough one in PBEsol, which in a charged cell gives a BRMIX warning, as it starts from neutral atoms. Every run is a single point at a structure that r²SCAN relaxed in our DFT code, in a cell that a learned potential had quenched. A defect's structure is a minimum from a search about one site. It needn't be the lowest there, nor its charge the stable one. The cell has one defect for about 100 O, and a uniform background cancels any charge. Its O are matched to the perfect film's by the least movement, which also names any vacant site, and a distance from the defect is from the nearest of that site and its H. r²SCAN and LAK are meta-GGAs, and HSE06 is a screened hybrid. A hyperfine coupling, as ESR or ENDOR sees it, is between the cell's one unpaired electron and a nucleus, with the atoms at rest, scalar relativity and no spin–orbit coupling. It has an isotropic (Fermi contact) part and a dipolar one, and its principal values include both. The core's polarisation is included for O, and left out for the metals. The nuclear g-factors are 5.586 for ¹H, −0.758 for ¹⁷O, 1.231 for ¹¹⁵In, 1.344 for ⁶⁹Ga and 0.350 for ⁶⁷Zn, from PySCF's table. An atom's spin is that within its own sphere, so the atoms' spins add up to less than one, and H's small sphere holds only about 37% of a neutral H atom's. The spread is the share of the atoms over which the spin lies, by the participation ratio of their spins' sizes. The pattern's standard deviation is that in field of all the ESR lines together, resolved splittings included, from the couplings of all the cell's In, Ga and H, taken as those isotopes, over all directions, at a g of 2 and in a much greater field. It isn't one line's width, and where one nucleus gives most of it, ESR may see separate lines. In, Ga and Zn count as bonded to O within 2.65, 2.35 and 2.5 Å, and to H within 2.45, 2.2 and 2.25, and H to O within 1.3.", "film's_making": "The film is modelled by 8 cubic, periodic and stoichiometric cells of 180 atoms, with no surface and no hydrogen of their own. A learned potential cooled each from a melt, at 10 K/ps from 1,900 to 700 K, at no pressure. r²SCAN relaxed the cells to zero pressure, though a cube keeps a shear stress of about 1 GPa, and aged them: it put a vacancy (neutral, and +2) or a proton at each O, or a hydride beside each metal atom, relaxed, undid that and relaxed again, and kept any form that was over 0.04 eV lower with no O–O or metal–metal bond. A wider search can still find lower ones. A sputtered or ALD film isn't made so, and its structure may differ.", "known_errors": "Such a form is almost never the stable one, and many sites have none. Of about 2,100, 99% lay over the mean of the two neighbouring charges in HSE06, and a neutral H atom by 1.7 to 3.2 eV. In eight small radicals in r²SCAN, each element's largest principal values were on average within 3% of those of PySCF with all electrons. In another, whose spin lies in a p orbital of O, r²SCAN's isotropic part there was 50% too large, and HSE06's 4%. At a Zn with spin in its d shell, the core's term that is left out can exceed the isotropic coupling. In six defects' cells in r²SCAN, four k-points moved the largest isotropic coupling by at most 3%, though in three the gap closed, so a larger cell, which wasn't tried, might not hold the electron so. LAK's and HSE06's values are at r²SCAN's structure, and would differ at their own. No second code has repeated a film.", "lab_check": "Against the largest principal values at ten nuclei, of interstitial Zn in ZnSe, H in CaF₂, muonium in MgO and the radicals ZnH, GaO and InO, HSE06's median miss was 5%, with eight within 30%, which passes our bars of 15% and three quarters. r²SCAN's was 5%, and LAK's 6%. But the only Ga and In among them, in GaO and InO, were 46 and 68% too small in HSE06, 30 and 44% in r²SCAN, and 10 and 12% in LAK. We found no measured coupling of a vacancy, or in a film.", "series": "Hyperfine couplings: single H atoms in oxygen vacancies in amorphous Ga₂O₃", "cell": {"name": "cell 3, site 144", "atoms_with_no_defect": "Ga72 O108", "side_Å": 12.74, "film's_density_g/cm³": 5.26}, "charge": "0", "hydrogen_is": "H on metal", "metals_about_the_vacant_site_in_the_perfect_film": "Ga3", "atoms_within_4_Å_of_the_defect_or_described_below,_by_their_numbers_in_this_cell,_xyz_in_Å": "the vacant site: 0.39 -0.31 -0.11; H 179: 0.00 0.00 0.00; Ga 58: -0.46 0.07 1.51; Ga 18: 1.02 -0.26 -2.02; Ga 41: 2.04 -1.72 0.89; O 127: 2.38 -1.58 -0.97; O 153: 0.64 -1.20 2.43; O 150: 2.76 -0.15 1.54; O 159: -2.75 -0.68 -0.81; O 97: -2.29 0.12 1.86; O 126: -0.58 0.54 -2.88; O 87: 0.40 1.28 2.69; O 113: -0.44 2.85 0.88; Ga 25: -2.22 0.45 -2.08; O 123: 2.66 0.75 -2.09; O 89: -1.13 -3.11 -0.74; O 72: -2.44 1.97 -0.95; O 103: 1.18 -3.37 1.01; O 155: 2.58 2.25 0.63; Ga 10: -3.22 1.14 0.58; Ga 20: -0.62 3.36 -0.90; O 88: 1.21 -1.67 -3.30; Ga 67: 2.68 2.33 -1.14; O 149: 1.04 3.03 -1.75; Ga 16: 2.01 0.24 3.24; Ga 60: 1.30 2.98 1.92; Ga 62: -2.88 -2.45 -0.46; Ga 56: 4.07 -0.42 -1.40; Ga 29: 2.20 -2.98 -2.38; Ga 24: -0.76 1.11 -4.63; Ga 64: 0.50 -2.07 -4.92", "about_this_form": ["In r²SCAN this form's highest filled level lies over the conduction edge or within 0.3 eV of it, so in a larger cell the band may take its electrons."], "electrons": "one more than O²⁻, OH⁻, H⁻ and H₂ need", "spin's_spread": {"r²SCAN": 0.03, "LAK": 0.028, "HSE06": 0.024}, "atom_with_the_most_spin_in_its_sphere": {"r²SCAN": "Ga 18", "LAK": "Ga 18", "HSE06": "Ga 18"}, "nuclei,_which_are_any_H_and_the_atoms_with_the_most_spin_or_contact_density": [{"nucleus": "¹H of atom 179", "neighbours_(and_how_many_O_each_metal_has)": "Ga at 1.58 Å (3 O); nearest O at 2.79 and 2.94 Å", "spin_in_s,_p_and_d": {"r²SCAN": "-0.009 0.005 0.000", "LAK": "-0.015 0.006 0.000", "HSE06": "-0.010 0.006 0.000"}, "isotropic_coupling_MHz": {"r²SCAN": -35.3, "LAK": -59.1, "HSE06": -39.8}, "principal_values_MHz": {"r²SCAN": [-9.6, -47.8, -48.4], "LAK": [-30.5, -73.1, -73.8], "HSE06": [-11.9, -53.3, -54.0]}}, {"nucleus": "⁶⁹Ga of atom 18", "neighbours": "O at 1.91, 1.92, 1.99 and 2.16 Å; nearest metal Ga at 2.98 Å", "from_the_defect_Å": 2.01, "in_the_perfect_film": "O at 1.88, 1.89, 1.91, 1.95 and 2.17 Å; nearest metal Ga at 3.00 Å", "moved_from_there_Å": 0.12, "spin_in_s,_p_and_d": {"r²SCAN": "0.207 0.078 0.002", "LAK": "0.221 0.082 0.000", "HSE06": "0.230 0.080 0.005"}, "isotropic_coupling_MHz": {"r²SCAN": 4222, "LAK": 4550, "HSE06": 4627}, "principal_values_MHz": {"r²SCAN": [4176, 4178, 4312], "LAK": [4496, 4499, 4656], "HSE06": [4578, 4579, 4725]}}, {"nucleus": "⁶⁹Ga of atom 58", "neighbours": "O at 1.86, 1.90 and 1.92 Å; H at 1.58 Å; nearest metal Ga at 3.02 Å", "from_the_defect_Å": 1.58, "in_the_perfect_film": "O at 1.86, 1.86, 1.91, 2.05 and 2.09 Å; nearest metal Ga at 2.94 Å", "moved_from_there_Å": 0.4, "spin_in_s,_p_and_d": {"r²SCAN": "0.056 0.032 -0.001", "LAK": "0.063 0.036 -0.002", "HSE06": "0.059 0.032 0.000"}, "isotropic_coupling_MHz": {"r²SCAN": 1143, "LAK": 1269, "HSE06": 1187}, "principal_values_MHz": {"r²SCAN": [1123, 1124, 1181], "LAK": [1247, 1248, 1312], "HSE06": [1167, 1168, 1227]}}, {"nucleus": "¹⁷O of atom 126", "neighbours_(and_how_many_O_each_metal_has)": "Ga at 1.83 Å (4 O), Ga at 1.85 Å (4 O), Ga at 1.99 Å (4 O)", "from_the_defect_Å": 2.99, "in_the_perfect_film": "Ga at 1.85 Å (4 O), Ga at 1.88 Å (4 O), Ga at 1.95 Å (5 O)", "moved_from_there_Å": 0.16, "spin_in_s,_p_and_d": {"r²SCAN": "0.020 0.027 0.000", "LAK": "0.019 0.034 0.000", "HSE06": "0.021 0.027 0.000"}, "isotropic_coupling_MHz": {"r²SCAN": -193, "LAK": -189, "HSE06": -204}, "principal_values_MHz": {"r²SCAN": [-188, -188, -204], "LAK": [-183, -183, -200], "HSE06": [-198, -199, -216]}}, {"nucleus": "¹⁷O of atom 127", "neighbours_(and_how_many_O_each_metal_has)": "Ga at 1.90 Å (5 O), Ga at 2.00 Å (5 O), Ga at 2.09 Å (5 O), Ga at 2.16 Å (4 O)", "from_the_defect_Å": 2.52, "in_the_perfect_film": "Ga at 1.93 Å (5 O), Ga at 1.95 Å (5 O), Ga at 2.00 Å (5 O), Ga at 2.17 Å (5 O)", "moved_from_there_Å": 0.11, "spin_in_s,_p_and_d": {"r²SCAN": "0.008 0.038 0.000", "LAK": "0.008 0.043 0.000", "HSE06": "0.009 0.039 0.000"}, "isotropic_coupling_MHz": {"r²SCAN": -75.2, "LAK": -76.9, "HSE06": -79.0}, "principal_values_MHz": {"r²SCAN": [-67.2, -67.4, -91.0], "LAK": [-68.6, -68.7, -93.5], "HSE06": [-70.5, -70.7, -95.8]}}, {"nucleus": "⁶⁹Ga of atom 24", "neighbours": "O at 1.83, 1.85, 1.92 and 1.97 Å; nearest metal Ga at 2.85 Å", "from_the_defect_Å": 4.82, "in_the_perfect_film": "O at 1.83, 1.87, 1.88 and 1.94 Å; nearest metal Ga at 2.89 Å", "moved_from_there_Å": 0.13, "spin_in_s,_p_and_d": {"r²SCAN": "0.021 0.006 0.001", "LAK": "0.018 0.006 0.001", "HSE06": "0.018 0.007 0.001"}, "isotropic_coupling_MHz": {"r²SCAN": 431, "LAK": 377, "HSE06": 360}, "principal_values_MHz": {"r²SCAN": [426, 427, 439], "LAK": [372, 373, 386], "HSE06": [355, 356, 370]}}, {"nucleus": "⁶⁹Ga of atom 64", "neighbours": "O at 1.82, 1.84, 1.89 and 1.91 Å; nearest metal Ga at 2.82 Å", "from_the_defect_Å": 5.13, "in_the_perfect_film": "O at 1.81, 1.83, 1.89 and 1.90 Å; nearest metal Ga at 2.73 Å", "moved_from_there_Å": 0.13, "spin_in_s,_p_and_d": {"r²SCAN": "0.007 0.001 0.000", "LAK": "0.006 0.001 0.000", "HSE06": "0.006 0.001 0.000"}, "isotropic_coupling_MHz": {"r²SCAN": 138, "LAK": 114, "HSE06": 114}, "principal_values_MHz": {"r²SCAN": [136, 137, 140], "LAK": [112, 113, 116], "HSE06": [112, 113, 116]}}], "ESR_pattern's_standard_deviation_mT": {"whole": {"r²SCAN": 175.8, "LAK": 189.4, "HSE06": 191.5}, "without_the_nucleus_that_adds_most": {"r²SCAN": 49.6, "LAK": 53.3, "HSE06": 50.0}}, "run_times": ["r²SCAN single point with spin, and hyperfine couplings, in VASP (180 atoms): 2,055 s on 16 vCPUs (AMD EPYC).", "LAK single point with spin, and hyperfine couplings, in VASP (180 atoms): 3,092 s on 16 vCPUs (AMD EPYC).", "HSE06 single point with spin, and hyperfine couplings, in VASP (180 atoms): 4,546 s on 32 vCPUs (AMD EPYC)."]}